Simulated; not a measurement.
{"film": "organosilicate glass (SiCOH) with one methyl group to each Si", "gas": "HBr", "bond": "Si–O", "reaction": "Si–O + HBr → Si–Br + H–O", "method": "Plane-wave PAW DFT in VASP 6.6.1, at Γ, in fixed periodic cells with one molecule and no spin. The learned potential PET-MAD, with D3(BJ), proposed paths from each bond's roomiest sides, chose the bonds that DFT repeats, and chose the optimiser's steps. r²SCAN+rVV10 converged every minimum and saddle on its own forces at 400 eV, and relaxed down both sides of each saddle. Vibrations, and the energies that an outcome or a doubt quotes, are also at those settings. The other energies are single points at those structures, at 600 eV and with harder PAW datasets for most non-metals, in r²SCAN+rVV10, r²SCAN, rev-vdW-DF2 and PBE0-D3(BJ), of which the last three may prefer other structures. The top and the products were also tried as a triplet and with opposed spins, in r²SCAN+rVV10.", "cells": "The film is modelled by 5 periodic cells, with no surface, which were chosen from 12 for a low energy and a wide gap. Each was built from chosen groups, with no dangling bond, by Wooten, Winer and Weaire's bond switching on our own rough springs, at a chosen 1.3 g/cm³, so its chemistry is assumed, and a deposited film has more defects. The learned potential PET-MAD-S 1.6 then relaxed each, with or without a brief anneal, and kept whichever of 70 or more local disturbances lowered it, and r²SCAN+rVV10 relaxed it to zero stress. This record uses 3 of them, with their atoms relaxed again in VASP.", "atoms_in_a_cell": {"Si": 22, "C": 22, "O": 33, "H": 66}, "check_against_measurements": "These reactions missed our check against the literature, which is thin, and covers only H₂O and H₂ at Si–O, Ge–O, Si–Si and Si–N. With zero-point energies, r²SCAN+rVV10's lowest energies of reaction were 0.5 to 1.6 eV under four measured enthalpies, in silica, a sodium silicate and amorphous silicon, with one sign right. That mean error of 1.1 eV, or 530% of their size, misses both our first mark of 35% and the looser 0.3 eV that replaced it. Looking afterwards, we found each measured value between our lowest and typical ones, so these quickly made cells' most strained bonds are probably weaker than those that such measurements see. Only two of three measured orders were right, as H₂ came out harder to free from silicon than from its nitride. Two barriers met their mark of 25% on average, which says little: H₂'s release from silicon was 36% too high, and SiO₂'s typical barrier for H₂O matched a value that a model only extrapolates from the growth of cracks.", "known_errors": "In 14 such reactions of small molecules, all four functionals put the top too low against CCSD(T), by 0.16 to 0.23 eV on average (12 to 18%). So their agreement doesn't bound the error, and a rate may be 10³ to 10⁴ times too high at 25 °C, though tunnelling would raise the true one. Their energies of reaction were 0.03 to 0.05 eV off (4 to 8%). At 26 bonds in films, none of them a sulphide or selenide, our second DFT code agreed in r²SCAN+rVV10 to about 0.01 eV (1 to 2%). So did a 2×2×2 mesh, but for In₂O₃ and silicon's Si–Si, where it was 0.05 to 0.08 eV higher (3 to 13%). The search can miss the molecule's lowest pose near a bond, which leaves a barrier too low. The rest is by the learned potential. In a cell twice as wide, tops moved by 0.05 eV on average (3%) and products by 0.08 eV (13%), mostly down. The choice of random bonds leaves a typical value unsure by about 0.2 eV (11% of a top, and 27% of an energy of reaction), and a lowest value depends on these cells' few most strained bonds. In eight cases of silicon's compounds with no metal, a search with twice the effort moved no lowest or median top or energy of reaction by over 0.07 eV (7% of their mean size).", "definitions": "The molecule H–Y splits across one of the film's bonds M–X, to give M–Y and X–H. Here M is Si, X is O, and Y is the molecule's Br. Energies over the free gas include the strain of making room in a cell of fixed volume, which a surface would spare, and which can outweigh the bonds' own energies in a dense film or for a large molecule. The molecule reacts alone, inside the film. A second molecule, a surface, a charge or a radical can lower the barrier greatly. Other reactions, as where H goes to an atom that isn't bonded to M, weren't searched, and may be easier or end lower. These products too may lie lower once they have moved further apart. The top is the path's highest saddle, and the barrier counts from the lowest minimum found before it, which is usually the intact molecule near the bond or bound to M. Its way through the film to that minimum isn't included, and may be the slower step. The potential also proposed other forms of the molecule and of the products near the path's two ends, and the ways between those and the path weren't followed. The energy of reaction is that of the products' lowest form found. Where the film relaxed lower once the gas was taken away, energies count from that. Rates are for one bond, by harmonic transition-state theory, with no tunnelling or back reaction. Only the molecule, M, X and X's own H vibrate, none more softly than 60 cm⁻¹. A prefactor goes with the barrier as given, and so holds the zero-point term. The rate at 1 bar is the rate once there times the chance that a molecule is there, in equilibrium with an ideal gas, and free energies have each gas at 1 bar. The film needn't last at these temperatures.", "search": "The cells have 198 such bonds. The potential searched 24 at random, and 24 more whose tops or products were their cell's lowest in a quicker look at the rest. At the random ones it found a saddle at 22 and products that didn't last at 2. Those counts aren't DFT's.", "summary_eV": {"the lowest top over the free gas": {"r²SCAN+rVV10": 0.77, "r²SCAN": 1.04, "rev-vdW-DF2": 0.69, "PBE0-D3(BJ)": 0.72}, "the barrier at the bond with the lowest top": {"r²SCAN+rVV10": 1.26, "r²SCAN": 1.27, "rev-vdW-DF2": 1.19, "PBE0-D3(BJ)": 1.23}, "the lowest energy of reaction": {"r²SCAN+rVV10": -0.27, "r²SCAN": -0.02, "rev-vdW-DF2": -0.26, "PBE0-D3(BJ)": -0.32}, "a typical top over the free gas": {"r²SCAN+rVV10": 1.19, "r²SCAN": 1.5, "rev-vdW-DF2": 1.15, "PBE0-D3(BJ)": 1.19, "note": "It's over 3 bonds."}, "a typical barrier": {"r²SCAN+rVV10": 1.37, "r²SCAN": 1.38, "rev-vdW-DF2": 1.26, "PBE0-D3(BJ)": 1.36, "note": "It's over 3 bonds."}, "a typical energy of reaction": {"r²SCAN+rVV10": 0.44, "r²SCAN": 0.73, "rev-vdW-DF2": 0.48, "PBE0-D3(BJ)": 0.42, "note": "It's over 3 bonds."}}, "methods_agree_on": {"the sign of the lowest energy of reaction": true, "the sign of a typical energy of reaction": true, "the order of the bonds' tops": true, "the order of their energies of reaction": true}, "bonds": [{"cell": 1, "atoms_M_and_X": [2, 48], "chosen_for": "being typical", "outcome": "The path has one saddle. With the rest of the film held, the reacting atoms have no unstable vibration at the top, so their softest stands in for it, and any rate is rougher.", "over_the_free_gas_and_the_bare_film_eV": {"before the top": {"r²SCAN+rVV10": -0.31, "r²SCAN": -0.04, "rev-vdW-DF2": -0.25, "PBE0-D3(BJ)": -0.31}, "top": {"r²SCAN+rVV10": 1.16, "r²SCAN": 1.46, "rev-vdW-DF2": 1.14, "PBE0-D3(BJ)": 1.17}, "products": {"r²SCAN+rVV10": 0.39, "r²SCAN": 0.68, "rev-vdW-DF2": 0.46, "PBE0-D3(BJ)": 0.38}}, "barrier_eV": {"r²SCAN+rVV10": 1.47, "r²SCAN": 1.49, "rev-vdW-DF2": 1.39, "PBE0-D3(BJ)": 1.48}, "r²SCAN+rVV10": {"zero-point_energies_to_add_eV": {"before the top": 0.05, "top": 0.13, "products": 0.13}, "bare_film": {"M's_neighbours_Å": "O 1.62, O 1.63, O 1.63, C 1.84", "X's_neighbours_Å": "Si 1.63, Si 1.64", "angles_at_X_from_M_degrees": [130], "distances_Å": {"M–X": 1.63}, "Bader_charges": {"M": 3.15, "X": -1.64}, "gap_at_Γ_eV": {"r²SCAN+rVV10": 5.91, "PBE0-D3(BJ)": 7.65}}, "before the top": {"distances_Å": {"M–X": 1.65, "M–Y": 4.35, "Y–H": 1.45, "X–H": 1.79}, "Bader_charges": {"M": 3.15, "X": -1.62, "Y": -0.26, "H": 0.24}, "Y's_neighbours_Å": "H 1.45", "gap_at_Γ_eV": {"r²SCAN+rVV10": 5.89, "PBE0-D3(BJ)": 7.64}}, "top": {"distances_Å": {"M–X": 1.97, "M–Y": 2.57, "Y–H": 2.19, "X–H": 0.99}, "Bader_charges": {"M": 2.99, "X": -1.51, "Y": -0.66, "H": 0.64}, "gap_at_Γ_eV": {"r²SCAN+rVV10": 5.29, "PBE0-D3(BJ)": 6.9}}, "products": {"distances_Å": {"M–X": 3.16, "M–Y": 2.25, "Y–H": 2.54, "X–H": 0.97}, "Bader_charges": {"M": 3.02, "X": -1.44, "Y": -0.7, "H": 0.6}, "Y's_neighbours_Å": "Si 2.25", "gap_at_Γ_eV": {"r²SCAN+rVV10": 5.89, "PBE0-D3(BJ)": 7.64}}, "atoms_about_M_at_the_top_Å": "Si(M) 0.00 0.00 0.00; O 1.46 -0.06 -0.71; O -0.60 -1.51 0.27; C 0.18 0.58 1.76; O(X) -0.87 -0.10 -1.76; H(H) -1.56 0.59 -1.65; H -0.81 0.67 2.22; H 0.77 -0.15 2.34; H 0.65 1.56 1.82; Br(Y) -1.04 2.32 -0.41; H -3.13 0.34 0.22; H 1.83 2.78 -0.40; Si -0.27 0.04 -3.36; C 1.05 1.31 -3.53; O 0.21 -1.44 -3.72; H -3.62 -0.53 -1.85; H -3.76 1.24 -2.03; O -1.61 0.49 -4.15; C -3.97 0.27 -2.51", "rates": {"25 °C": {"log10_prefactor_per_s": 10.8, "log10_rate_once_there_per_s": -14.0, "log10_rate_at_1_bar_per_s": -16.7, "its_range_over_the_methods": [-21.8, -16.5], "free_energy_of_reaction_eV": 0.97}, "400 °C": {"log10_prefactor_per_s": 11.5, "log10_rate_once_there_per_s": 0.6, "log10_rate_at_1_bar_per_s": -4.6, "its_range_over_the_methods": [-6.9, -4.5], "free_energy_of_reaction_eV": 1.53}, "900 °C": {"log10_prefactor_per_s": 11.8, "log10_rate_once_there_per_s": 5.5, "log10_rate_at_1_bar_per_s": -0.4, "its_range_over_the_methods": [-1.7, -0.3], "free_energy_of_reaction_eV": 2.23}}}}, {"cell": 2, "atoms_M_and_X": [19, 49], "chosen_for": "being typical", "outcome": "The path has one saddle. The barrier counts from another minimum of the molecule's, which lies 0.38 eV under the path's start. With the rest of the film held, the reacting atoms have no unstable vibration at the top, so their softest stands in for it, and any rate is rougher.", "over_the_free_gas_and_the_bare_film_eV": {"before the top": {"r²SCAN+rVV10": -0.25, "r²SCAN": 0.05, "rev-vdW-DF2": -0.16, "PBE0-D3(BJ)": -0.25}, "top": {"r²SCAN+rVV10": 1.2, "r²SCAN": 1.5, "rev-vdW-DF2": 1.14, "PBE0-D3(BJ)": 1.19}, "products": {"r²SCAN+rVV10": 0.45, "r²SCAN": 0.74, "rev-vdW-DF2": 0.51, "PBE0-D3(BJ)": 0.43}}, "barrier_eV": {"r²SCAN+rVV10": 1.45, "r²SCAN": 1.45, "rev-vdW-DF2": 1.3, "PBE0-D3(BJ)": 1.44}, "r²SCAN+rVV10": {"zero-point_energies_to_add_eV": {"before the top": 0.05, "top": 0.12, "products": 0.13}, "bare_film": {"M's_neighbours_Å": "O 1.63, O 1.63, O 1.63, C 1.84", "X's_neighbours_Å": "Si 1.63, Si 1.63", "angles_at_X_from_M_degrees": [148], "distances_Å": {"M–X": 1.63}, "Bader_charges": {"M": 3.15, "X": -1.65}, "gap_at_Γ_eV": {"r²SCAN+rVV10": 5.89, "PBE0-D3(BJ)": 7.66}}, "before the top": {"distances_Å": {"M–X": 1.63, "M–Y": 3.96, "Y–H": 1.45, "X–H": 6.43}, "Bader_charges": {"M": 3.15, "X": -1.65, "Y": -0.26, "H": 0.25}, "Y's_neighbours_Å": "H 1.45", "gap_at_Γ_eV": {"r²SCAN+rVV10": 5.87, "PBE0-D3(BJ)": 7.58}}, "top": {"distances_Å": {"M–X": 2.1, "M–Y": 2.48, "Y–H": 2.45, "X–H": 0.98}, "Bader_charges": {"M": 2.97, "X": -1.47, "Y": -0.67, "H": 0.64}, "gap_at_Γ_eV": {"r²SCAN+rVV10": 5.05, "PBE0-D3(BJ)": 6.68}}, "products": {"distances_Å": {"M–X": 3.24, "M–Y": 2.22, "Y–H": 3.14, "X–H": 0.97}, "Bader_charges": {"M": 3.03, "X": -1.45, "Y": -0.7, "H": 0.63}, "Y's_neighbours_Å": "Si 2.22", "gap_at_Γ_eV": {"r²SCAN+rVV10": 5.68, "PBE0-D3(BJ)": 7.39}}, "atoms_about_M_at_the_top_Å": "Si(M) 0.00 0.00 0.00; O -0.59 -0.58 -1.40; O 1.48 -0.69 0.22; C -0.86 -0.65 1.52; O(X) 1.15 1.56 -0.81; H -1.84 -1.01 1.20; H(H) 0.44 1.97 -1.36; Br(Y) -1.58 1.91 0.03; H -0.30 -1.46 1.99; H -1.05 0.14 2.25; Si 2.19 2.79 -0.25; O -0.59 1.15 -3.41; O 3.20 2.14 0.83; H 3.39 0.14 -2.13; H -3.78 0.68 1.59; C 1.20 4.15 0.46; H 0.34 4.40 -0.16; O 3.00 3.30 -1.55; H -2.80 3.81 1.41", "rates": {"25 °C": {"log10_prefactor_per_s": 10.8, "log10_rate_once_there_per_s": -13.7, "log10_rate_at_1_bar_per_s": -17.6, "its_range_over_the_methods": [-22.7, -16.5], "free_energy_of_reaction_eV": 1.02}, "400 °C": {"log10_prefactor_per_s": 11.6, "log10_rate_once_there_per_s": 0.7, "log10_rate_at_1_bar_per_s": -5.0, "its_range_over_the_methods": [-7.3, -4.6], "free_energy_of_reaction_eV": 1.57}, "900 °C": {"log10_prefactor_per_s": 11.8, "log10_rate_once_there_per_s": 5.5, "log10_rate_at_1_bar_per_s": -0.6, "its_range_over_the_methods": [-1.9, -0.4], "free_energy_of_reaction_eV": 2.26}}}}, {"cell": 3, "atoms_M_and_X": [4, 60], "chosen_for": "a low top", "outcome": "The path has one saddle. With the rest of the film held, the reacting atoms have no unstable vibration at the top, so their softest stands in for it, and any rate is rougher.", "over_the_free_gas_and_the_bare_film_eV": {"before the top": {"r²SCAN+rVV10": -0.49, "r²SCAN": -0.24, "rev-vdW-DF2": -0.5, "PBE0-D3(BJ)": -0.51}, "top": {"r²SCAN+rVV10": 0.89, "r²SCAN": 1.17, "rev-vdW-DF2": 0.82, "PBE0-D3(BJ)": 0.86}, "products": {"r²SCAN+rVV10": 0.2, "r²SCAN": 0.48, "rev-vdW-DF2": 0.23, "PBE0-D3(BJ)": 0.15}}, "barrier_eV": {"r²SCAN+rVV10": 1.37, "r²SCAN": 1.4, "rev-vdW-DF2": 1.33, "PBE0-D3(BJ)": 1.37}, "r²SCAN+rVV10": {"zero-point_energies_to_add_eV": {"before the top": 0.04, "top": 0.13, "products": 0.13}, "bare_film": {"M's_neighbours_Å": "O 1.61, O 1.64, O 1.64, C 1.84", "X's_neighbours_Å": "Si 1.64, Si 1.64", "angles_at_X_from_M_degrees": [127], "distances_Å": {"M–X": 1.64}, "Bader_charges": {"M": 3.15, "X": -1.64}, "gap_at_Γ_eV": {"r²SCAN+rVV10": 5.89, "PBE0-D3(BJ)": 7.6}}, "before the top": {"distances_Å": {"M–X": 1.66, "M–Y": 4.3, "Y–H": 1.46, "X–H": 1.77}, "Bader_charges": {"M": 3.15, "X": -1.62, "Y": -0.28, "H": 0.26}, "Y's_neighbours_Å": "H 1.46", "gap_at_Γ_eV": {"r²SCAN+rVV10": 5.95, "PBE0-D3(BJ)": 7.72}}, "top": {"distances_Å": {"M–X": 2.07, "M–Y": 2.51, "Y–H": 2.4, "X–H": 0.98}, "Bader_charges": {"M": 2.97, "X": -1.49, "Y": -0.68, "H": 0.65}, "gap_at_Γ_eV": {"r²SCAN+rVV10": 5.32, "PBE0-D3(BJ)": 6.94}}, "products": {"distances_Å": {"M–X": 3.81, "M–Y": 2.26, "Y–H": 2.53, "X–H": 0.97}, "Bader_charges": {"M": 3.01, "X": -1.46, "Y": -0.71, "H": 0.63}, "Y's_neighbours_Å": "Si 2.26", "gap_at_Γ_eV": {"r²SCAN+rVV10": 5.94, "PBE0-D3(BJ)": 7.67}}, "atoms_about_M_at_the_top_Å": "Si(M) 0.00 0.00 0.00; O -0.58 -1.45 0.39; O -0.58 0.46 -1.48; C -0.81 1.31 1.04; O(X) 1.53 -0.81 -1.14; H -1.88 1.35 0.80; H -0.37 2.29 0.83; H -0.68 1.10 2.10; H(H) 2.13 -1.21 -0.47; Br(Y) 2.03 0.22 1.46; Si 2.36 0.15 -2.29; H 1.10 -2.01 2.41; O 1.20 0.40 -3.40; C 2.94 1.73 -1.57; H 1.64 2.80 2.51; H 1.61 -4.08 -0.87; O 3.54 -0.80 -2.84; H 3.26 -3.97 -0.26; H 4.33 1.80 2.49", "rates": {"25 °C": {"log10_prefactor_per_s": 10.5, "log10_rate_once_there_per_s": -12.7, "log10_rate_at_1_bar_per_s": -12.8, "its_range_over_the_methods": [-17.0, -12.0], "free_energy_of_reaction_eV": 0.76}, "400 °C": {"log10_prefactor_per_s": 11.3, "log10_rate_once_there_per_s": 1.1, "log10_rate_at_1_bar_per_s": -2.7, "its_range_over_the_methods": [-4.8, -2.2], "free_energy_of_reaction_eV": 1.3}, "900 °C": {"log10_prefactor_per_s": 11.6, "log10_rate_once_there_per_s": 5.7, "log10_rate_at_1_bar_per_s": 0.7, "its_range_over_the_methods": [-0.5, 1.0], "free_energy_of_reaction_eV": 1.99}}}}, {"cell": 3, "atoms_M_and_X": [19, 58], "chosen_for": "being typical", "outcome": "The path has one saddle. The barrier counts from another minimum of the molecule's, which lies 0.50 eV under the path's start. With the rest of the film held, the reacting atoms have no unstable vibration at the top, so their softest stands in for it, and any rate is rougher.", "over_the_free_gas_and_the_bare_film_eV": {"before the top": {"r²SCAN+rVV10": 0.03, "r²SCAN": 0.33, "rev-vdW-DF2": 0.07, "PBE0-D3(BJ)": 0.04}, "top": {"r²SCAN+rVV10": 1.21, "r²SCAN": 1.53, "rev-vdW-DF2": 1.17, "PBE0-D3(BJ)": 1.21}, "products": {"r²SCAN+rVV10": 0.46, "r²SCAN": 0.76, "rev-vdW-DF2": 0.45, "PBE0-D3(BJ)": 0.44}}, "barrier_eV": {"r²SCAN+rVV10": 1.18, "r²SCAN": 1.2, "rev-vdW-DF2": 1.1, "PBE0-D3(BJ)": 1.17}, "r²SCAN+rVV10": {"zero-point_energies_to_add_eV": {"before the top": 0.04, "top": 0.12, "products": 0.13}, "bare_film": {"M's_neighbours_Å": "O 1.62, O 1.63, O 1.63, C 1.84", "X's_neighbours_Å": "Si 1.63, Si 1.63", "angles_at_X_from_M_degrees": [133], "distances_Å": {"M–X": 1.63}, "Bader_charges": {"M": 3.15, "X": -1.64}, "gap_at_Γ_eV": {"r²SCAN+rVV10": 5.89, "PBE0-D3(BJ)": 7.6}}, "before the top": {"distances_Å": {"M–X": 1.64, "M–Y": 3.89, "Y–H": 1.45, "X–H": 1.87}, "Bader_charges": {"M": 3.14, "X": -1.63, "Y": -0.23, "H": 0.22}, "Y's_neighbours_Å": "H 1.45", "gap_at_Γ_eV": {"r²SCAN+rVV10": 5.83, "PBE0-D3(BJ)": 7.54}}, "top": {"distances_Å": {"M–X": 1.89, "M–Y": 2.65, "Y–H": 2.1, "X–H": 1.0}, "Bader_charges": {"M": 3.01, "X": -1.53, "Y": -0.66, "H": 0.65}, "gap_at_Γ_eV": {"r²SCAN+rVV10": 5.09, "PBE0-D3(BJ)": 6.64}}, "products": {"distances_Å": {"M–X": 3.35, "M–Y": 2.21, "Y–H": 3.44, "X–H": 0.97}, "Bader_charges": {"M": 3.02, "X": -1.47, "Y": -0.7, "H": 0.65}, "Y's_neighbours_Å": "Si 2.21", "gap_at_Γ_eV": {"r²SCAN+rVV10": 5.87, "PBE0-D3(BJ)": 7.54}}, "atoms_about_M_at_the_top_Å": "Si(M) 0.00 0.00 0.00; O 0.23 1.36 -0.84; O -0.03 0.37 1.60; C 1.50 -1.10 -0.09; O(X) -1.89 0.11 0.02; H(H) -2.09 -0.28 -0.88; H 1.89 -1.09 -1.11; H 2.27 -0.74 0.61; H 1.25 -2.13 0.17; Br(Y) -0.84 -1.55 -1.98; Si -3.02 -0.42 1.19; O -2.62 -1.96 1.43; C -2.95 0.56 2.72; H -0.47 0.02 -4.17; O -4.45 -0.32 0.43; H -4.00 0.41 -2.29; H -3.00 -0.30 -3.56; O -4.30 -2.24 -1.33; H -1.65 -4.16 -2.75", "rates": {"25 °C": {"log10_prefactor_per_s": 10.5, "log10_rate_once_there_per_s": -9.5, "log10_rate_at_1_bar_per_s": -17.6, "its_range_over_the_methods": [-23.0, -16.9], "free_energy_of_reaction_eV": 1.04}, "400 °C": {"log10_prefactor_per_s": 11.1, "log10_rate_once_there_per_s": 2.3, "log10_rate_at_1_bar_per_s": -5.1, "its_range_over_the_methods": [-7.5, -4.8], "free_energy_of_reaction_eV": 1.59}, "900 °C": {"log10_prefactor_per_s": 11.3, "log10_rate_once_there_per_s": 6.2, "log10_rate_at_1_bar_per_s": -0.8, "its_range_over_the_methods": [-2.2, -0.6], "free_energy_of_reaction_eV": 2.3}}}}, {"cell": 3, "atoms_M_and_X": [22, 48], "chosen_for": "low products", "outcome": "The path has one saddle. The barrier counts from another minimum of the molecule's, which lies 0.04 eV under the path's start. With the rest of the film held, the reacting atoms have no unstable vibration at the top, so their softest stands in for it, and any rate is rougher.", "over_the_free_gas_and_the_bare_film_eV": {"before the top": {"r²SCAN+rVV10": -0.19, "r²SCAN": 0.11, "rev-vdW-DF2": -0.13, "PBE0-D3(BJ)": -0.18}, "top": {"r²SCAN+rVV10": 1.08, "r²SCAN": 1.37, "rev-vdW-DF2": 1.04, "PBE0-D3(BJ)": 1.08}, "products": {"r²SCAN+rVV10": -0.27, "r²SCAN": -0.02, "rev-vdW-DF2": -0.26, "PBE0-D3(BJ)": -0.32}}, "barrier_eV": {"r²SCAN+rVV10": 1.26, "r²SCAN": 1.26, "rev-vdW-DF2": 1.16, "PBE0-D3(BJ)": 1.27}, "r²SCAN+rVV10": {"zero-point_energies_to_add_eV": {"before the top": 0.05, "top": 0.12, "products": 0.13}, "bare_film": {"M's_neighbours_Å": "O 1.62, O 1.64, O 1.65, C 1.84", "X's_neighbours_Å": "Si 1.63, Si 1.65", "angles_at_X_from_M_degrees": [128], "distances_Å": {"M–X": 1.65}, "Bader_charges": {"M": 3.14, "X": -1.64}, "gap_at_Γ_eV": {"r²SCAN+rVV10": 5.89, "PBE0-D3(BJ)": 7.6}}, "before the top": {"distances_Å": {"M–X": 1.65, "M–Y": 4.31, "Y–H": 1.43, "X–H": 4.8}, "Bader_charges": {"M": 3.14, "X": -1.64, "Y": -0.16, "H": 0.18}, "Y's_neighbours_Å": "H 1.43", "gap_at_Γ_eV": {"r²SCAN+rVV10": 5.92, "PBE0-D3(BJ)": 7.66}}, "top": {"distances_Å": {"M–X": 2.21, "M–Y": 2.49, "Y–H": 2.14, "X–H": 0.99}, "Bader_charges": {"M": 2.95, "X": -1.48, "Y": -0.65, "H": 0.63}, "gap_at_Γ_eV": {"r²SCAN+rVV10": 5.07, "PBE0-D3(BJ)": 6.68}}, "products": {"distances_Å": {"M–X": 3.79, "M–Y": 2.25, "Y–H": 2.61, "X–H": 0.97}, "Bader_charges": {"M": 3.02, "X": -1.46, "Y": -0.71, "H": 0.63}, "Y's_neighbours_Å": "Si 2.25", "gap_at_Γ_eV": {"r²SCAN+rVV10": 5.93, "PBE0-D3(BJ)": 7.69}}, "atoms_about_M_at_the_top_Å": "Si(M) 0.00 0.00 0.00; O 1.00 -1.16 -0.53; O -1.25 -0.83 0.68; C 0.58 0.99 1.46; O(X) -1.49 0.19 -1.62; H 0.47 0.39 2.37; H 1.62 1.30 1.34; H -0.02 1.90 1.58; Br(Y) 0.85 1.76 -1.55; H(H) -0.93 0.77 -2.20; Si -3.11 0.60 -1.50; O -3.62 -0.17 -0.19; H -1.85 -2.12 -2.75; H -0.05 -0.91 -3.97; O -3.20 2.19 -1.34; H 0.83 0.59 -4.37; H -1.12 2.90 -3.42; O -3.87 0.10 -2.82", "rates": {"25 °C": {"log10_prefactor_per_s": 10.6, "log10_rate_once_there_per_s": -10.7, "log10_rate_at_1_bar_per_s": -15.4, "its_range_over_the_methods": [-20.3, -14.7], "free_energy_of_reaction_eV": 0.3}, "400 °C": {"log10_prefactor_per_s": 11.2, "log10_rate_once_there_per_s": 1.8, "log10_rate_at_1_bar_per_s": -4.1, "its_range_over_the_methods": [-6.3, -3.8], "free_energy_of_reaction_eV": 0.84}, "900 °C": {"log10_prefactor_per_s": 11.4, "log10_rate_once_there_per_s": 6.0, "log10_rate_at_1_bar_per_s": -0.1, "its_range_over_the_methods": [-1.4, 0.0], "free_energy_of_reaction_eV": 1.53}}}}, {"cell": 3, "atoms_M_and_X": [22, 60], "chosen_for": "a low top", "outcome": "The path has one saddle. With the rest of the film held, the reacting atoms have no unstable vibration at the top, so their softest stands in for it, and any rate is rougher.", "over_the_free_gas_and_the_bare_film_eV": {"before the top": {"r²SCAN+rVV10": -0.49, "r²SCAN": -0.23, "rev-vdW-DF2": -0.5, "PBE0-D3(BJ)": -0.51}, "top": {"r²SCAN+rVV10": 0.77, "r²SCAN": 1.04, "rev-vdW-DF2": 0.69, "PBE0-D3(BJ)": 0.72}, "products": {"r²SCAN+rVV10": 0.14, "r²SCAN": 0.42, "rev-vdW-DF2": 0.14, "PBE0-D3(BJ)": 0.07}}, "barrier_eV": {"r²SCAN+rVV10": 1.26, "r²SCAN": 1.27, "rev-vdW-DF2": 1.19, "PBE0-D3(BJ)": 1.23}, "r²SCAN+rVV10": {"zero-point_energies_to_add_eV": {"before the top": 0.04, "top": 0.12, "products": 0.13}, "bare_film": {"M's_neighbours_Å": "O 1.62, O 1.64, O 1.65, C 1.84", "X's_neighbours_Å": "Si 1.64, Si 1.64", "angles_at_X_from_M_degrees": [127], "distances_Å": {"M–X": 1.64}, "Bader_charges": {"M": 3.14, "X": -1.64}, "gap_at_Γ_eV": {"r²SCAN+rVV10": 5.89, "PBE0-D3(BJ)": 7.6}}, "before the top": {"distances_Å": {"M–X": 1.66, "M–Y": 3.9, "Y–H": 1.46, "X–H": 1.76}, "Bader_charges": {"M": 3.14, "X": -1.62, "Y": -0.29, "H": 0.26}, "Y's_neighbours_Å": "H 1.46", "gap_at_Γ_eV": {"r²SCAN+rVV10": 5.96, "PBE0-D3(BJ)": 7.72}}, "top": {"distances_Å": {"M–X": 2.13, "M–Y": 2.5, "Y–H": 2.2, "X–H": 0.98}, "Bader_charges": {"M": 2.98, "X": -1.5, "Y": -0.67, "H": 0.64}, "gap_at_Γ_eV": {"r²SCAN+rVV10": 5.43, "PBE0-D3(BJ)": 7.07}}, "products": {"distances_Å": {"M–X": 3.37, "M–Y": 2.27, "Y–H": 2.32, "X–H": 0.97}, "Bader_charges": {"M": 3.02, "X": -1.47, "Y": -0.7, "H": 0.63}, "Y's_neighbours_Å": "Si 2.27", "gap_at_Γ_eV": {"r²SCAN+rVV10": 5.83, "PBE0-D3(BJ)": 7.58}}, "atoms_about_M_at_the_top_Å": "Si(M) 0.00 0.00 0.00; O 1.04 -0.80 -0.98; O -1.32 -0.11 -0.99; C 0.44 1.77 0.27; O(X) -1.48 -0.09 1.53; H 0.70 2.22 -0.70; H -0.40 2.34 0.68; H 1.30 1.88 0.93; Br(Y) 1.13 -1.04 1.97; H(H) -0.95 -0.39 2.30; Si -3.15 0.00 1.66; O -3.63 0.35 0.16; H 3.73 -1.71 0.69; H -0.88 -2.00 3.86; O -3.72 -1.42 2.14; C -3.52 1.33 2.87", "rates": {"25 °C": {"log10_prefactor_per_s": 10.6, "log10_rate_once_there_per_s": -10.7, "log10_rate_at_1_bar_per_s": -10.8, "its_range_over_the_methods": [-14.7, -9.6], "free_energy_of_reaction_eV": 0.71}, "400 °C": {"log10_prefactor_per_s": 11.3, "log10_rate_once_there_per_s": 1.9, "log10_rate_at_1_bar_per_s": -1.8, "its_range_over_the_methods": [-3.8, -1.2], "free_energy_of_reaction_eV": 1.26}, "900 °C": {"log10_prefactor_per_s": 11.6, "log10_rate_once_there_per_s": 6.2, "log10_rate_at_1_bar_per_s": 1.2, "its_range_over_the_methods": [0.1, 1.6], "free_energy_of_reaction_eV": 1.95}}}}], "run_times": ["r²SCAN+rVV10 relaxation of the film alone, in VASP, 3 runs (143 atoms): 249 to 513 s each on 16 vCPUs (Intel Xeon).", "a search for the reaction's paths with the learned potential PET-MAD and D3(BJ), 3 runs (145 atoms): 5,293 to 7,058 s each on 8 vCPUs (AMD EPYC, Intel Xeon).", "r²SCAN+rVV10 search for the saddle and its two sides, in VASP, with the learned potential PET-MAD choosing the steps, 6 runs (145 atoms): 1,930 to 4,013 s each on 16 vCPUs (AMD EPYC, Intel Xeon).", "r²SCAN+rVV10 relaxation of the products, in VASP, with the learned potential PET-MAD choosing the steps, 6 runs (145 atoms): 266 to 569 s each on 16 vCPUs (AMD EPYC, Intel Xeon).", "single points in r²SCAN+rVV10, then rev-vdW-DF2, then r²SCAN, then PBE0-D3(BJ), in VASP, 22 runs (2 to 145 atoms): 338 to 1,794 s each on 16 vCPUs (AMD EPYC, Intel Xeon).", "r²SCAN+rVV10 vibrations of the reacting atoms, by finite differences, in VASP, 24 runs (143 to 145 atoms): 480 to 1,551 s each on 16 vCPUs (AMD EPYC, Intel Xeon).", "r²SCAN+rVV10 single points with no spin, opposed spins and as a triplet, in VASP, 12 runs (145 atoms): 385 to 1,650 s each on 16 vCPUs (AMD EPYC, Intel Xeon).", "r²SCAN+rVV10 relaxation of the film once the gas is taken out, in VASP, with the learned potential PET-MAD choosing the steps, 6 runs (143 atoms): 220 to 646 s each on 16 vCPUs (AMD EPYC).", "r²SCAN+rVV10 relaxation and vibrations of the free gas, in VASP (2 atoms): 370 s on 16 vCPUs (AMD EPYC)."]}